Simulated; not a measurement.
{"formula": "Zn2GeO4", "space_group": "R-3", "property": "spin–orbit splittings at the band edges", "method": {"name": "r²SCAN with spin–orbit coupling", "program": "dft", "known_error": "In our tests on 11 semiconductors with no atom heavier than tellurium, r²SCAN's split-off energies were typically 5% under the measured ones (in Carrier and Wei, arXiv:cond-mat/0403409), while its gaps are usually too narrow, and its spin splittings have had only one test against measurement (Sakano et al., arXiv:1205.3005)."}, "notes": ["The bands, and so the gap, were made self-consistent with spin–orbit coupling, with no atom moved.", "The crystal has an inversion, which with time reversal keeps every level twofold, so no band's spins are split.", "The remaining notes are on the crystal's structure and ground state.", "A real form can lie above another if it is made at high pressure or temperature. DFT can also misrank two forms, as r²SCAN puts rutile above anatase, and hcp Co above bcc.", "The gap in r²SCAN is typically 20 to 30% too narrow, by our tests."], "caution": "The crystal's structure or ground state is in some doubt; see the notes after the results.", "values": {"r²SCAN_gap_without_the_coupling_eV": 2.73, "r²SCAN_gap_with_the_coupling_eV": 2.73, "valence_top_at": "Γ", "conduction_bottom_at": "Γ", "valence_spin_splitting_meV": 0, "valence_spin_splitting_coefficient_α_eV_Å": 0, "conduction_spin_splitting_meV": 0, "conduction_spin_splitting_coefficient_α_eV_Å": 0}, "measured": ["Measured: band gap 4.68 eV.", "Measured: band gap 4.9 eV (300 K)."], "structure": {"cell": {"a": 14.25, "c": 9.515}, "sites": [["Zn", "18f", 0.0215, 0.2118, 0.0843], ["Zn", "18f", 0.0244, 0.2153, 0.4172], ["Ge", "18f", 0.0197, 0.2143, 0.7499], ["O", "18f", 0.0026, 0.3279, 0.7484], ["O", "18f", 0.0844, 0.2089, 0.9037], ["O", "18f", 0.0878, 0.2107, 0.5976], ["O", "18f", 0.1015, 0.214, 0.2501]], "relaxed_in": "r²SCAN", "starting_structure": "a measured one from the Crystallography Open Database"}, "ground_state": {"method": "r²SCAN", "program": "dft", "energy_above_hull_meV_per_atom": 8, "magnetic_order": "none"}, "notes_on_the_results": {"notes": ["Without the coupling, neither edge is a threefold level that lies clear of the other bands, so no split-off energy is given.", "The remaining notes are on the crystal's structure and ground state.", "The crystal lies 8 meV per atom above another structure of this formula, one from Alexandria in space group P4_122."]}, "run_times": {"this_property": ["r²SCAN+SOC single point with band energies (42 atoms, 3×3×3 k-mesh, with a search for the band edges): 33 min on 16 vCPUs (AMD EPYC)."]}}